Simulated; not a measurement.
{"material": "amorphous SiO₂/largely crystalline HfO₂ with an oxide layer of 75% P and 25% La", "family": "dipole layers between amorphous silica and largely crystalline hafnia", "design": {"dopant": "La", "codopant": "P", "share": 75}, "added_cations_1e14_per_cm2": {"La": 1.81, "P": 5.44}, "method": "Learned potentials made this structure. NEP89 quenched the two films, and PET-MAD relaxed them, and then, with every mass set to 25 u, melted the middle of the stack at 5000 K, held it at 3200 K for 4.5 ps, cooled it to 1400 K in 9 ps and then to 100 K, and relaxed it. r²SCAN at 500 eV (PAW, Γ point, dipole correction) then relaxed it for up to 12 steps, towards 0.12 eV/Å. Atoms tagged 0 stayed where the potentials put them, and those tagged 2 moved as one body. The undoped stacks' and crystalline oxides' values were calculated beforehand in the DFT code, with the same PAW files. A threshold shift is the vacuum step of a blank, which is the same stack with a layer of HfO₂, less this stack's. In trials with P alone, no chain of bonds joined the silica to the hafnia in 3 of 16 cells. The shift of such a cell is that of two separate faces with the oxide between them, and not of a bonded gate stack.", "check_against_measurements": "This method missed its check: for six elements, differences between mean shifts were 0.32 V off, where 0.25 was allowed and predicting no change gives 0.44. That supports a large change's direction, and not its size. The other quantities are unchecked. No measured shift was compared for P.", "limits": "There is no silicon channel, gate metal or fixed charge, and the layer was put at the interface by hand. The potentials have no explicit long-range electrostatics. PET-MAD's energies favour large dipoles more than r²SCAN's do, so it probably exaggerates differences between layers. The slab's free faces can set its gap. The melt's height is fixed by an assumed volume for each oxide, which the added thickness mostly repeats.", "note": "This is one small glass. Its step scatters from glass to glass by 0.6 to 1.2 V, depending on the layer, so only the mean of many is a prediction. A state's shares are as the DFT code divides it among the atoms, and another division would give other shares.", "zero_of_the_shifts": "The blank only adds HfO₂ to HfO₂, which should shift nothing, yet its vacuum step lies 0.26 ± 0.05 V from that of the stack with no layer, for an unknown cause. So the zero of these shifts is unsure by about that much, and those from the blank were mostly more negative than the measured ones.", "threshold_shift_of_all_cells_V": {"mean": -0.51, "standard_error": 0.103, "cells": 127, "mean_from_the_stack_with_no_layer": -0.246}, "r2SCAN": {"vacuum_step_hafnia_less_silica_eV": -1.408, "slab_gap_eV": 4.427, "highest_filled_state_shares": {"O": 0.93, "Si": 0.0, "Hf": 0.03, "P": 0.01, "La": 0.03}, "lowest_empty_state_shares": {"O": 0.39, "Si": 0.0, "Hf": 0.61, "P": 0.0, "La": 0.0}, "threshold_shift_V": -0.446, "largest_force_left_eV_per_angstrom": 0.089, "dopants": {"La": {"effective_coordination_number": 4.56, "oxygen_bond_angstrom": 2.37, "share_of_its_oxygens_on_Si": 0.33, "share_of_its_oxygens_on_Hf": 0.11}, "P": {"effective_coordination_number": 3.8, "oxygen_bond_angstrom": 1.537, "share_of_its_oxygens_on_Si": 0.0, "share_of_its_oxygens_on_Hf": 0.55}}, "Si_O_Si_bridges": 48, "oxygens_on_one_Si": 1, "O_O_bonds": 0}, "structure_from_the_learned_potentials": {"cell_angstrom": [10.5, 10.5, 30.0], "elements": "O O O O O O O O O O Si O O Si O Si O Si Si Si O O Si O Si Si O O O O O O O O O Si Si Si Si O O O O Si Si Si Si O O O O O O Si O Si Si Si O Si Si O O O Si O O O O O O O Hf O O Hf O O O Hf Hf O Hf O Hf Hf Hf Hf O Hf O O Hf O O O Hf Hf Hf O O O O O O O O O O O O Hf Hf O Hf Hf O O O Hf O O Hf O O O O O Hf O O O O O O Hf O O Hf O O O O Hf P P O P O O O P P La O O O La O O O O O O O O P O O O", "tags": "00000010100110011001011100111000000101111111001101010010101110101011111111121122221111221121212211222221111222121122121111112121212212212211222211111111111111111111111111", "positions_angstrom": [[5.554, 1.892, 6.134], [6.562, 4.452, 5.626], [10.26, 9.547, 7.572], [0.335, 1.472, 8.691], [4.855, 10.169, 7.499], [3.696, 0.195, 5.158], [9.627, 4.592, 11.684], [0.95, 10.071, 5.245], [1.417, 8.583, 12.327], [6.982, 8.707, 7.6], [5.445, 3.518, 6.429], [3.461, 7.668, 13.35], [4.663, 1.058, 11.367], [2.313, 3.588, 6.062], [0.058, 5.784, 7.837], [3.628, 6.963, 9.479], [2.265, 5.712, 12.144], [0.138, 5.9, 6.223], [1.889, 1.726, 8.294], [4.553, 7.837, 12.201], [4.656, 7.613, 8.404], [2.107, 7.024, 8.914], [1.789, 7.112, 13.057], [8.011, 3.785, 9.591], [2.177, 0.62, 5.618], [10.296, 10.442, 8.9], [7.099, 4.306, 11.984], [2.05, 0.661, 11.828], [8.864, 2.175, 11.495], [8.821, 9.131, 5.541], [3.919, 3.954, 5.971], [5.776, 3.847, 8.019], [0.394, 7.495, 5.873], [2.238, 0.575, 7.227], [6.264, 9.827, 5.358], [5.734, 10.324, 11.291], [7.304, 8.705, 5.986], [3.155, 1.617, 11.096], [0.824, 6.06, 9.207], [0.058, 6.612, 12.902], [8.879, 0.129, 9.678], [6.395, 5.77, 9.953], [3.784, 7.894, 10.785], [2.637, 4.71, 10.917], [7.601, 5.665, 6.069], [6.919, 4.729, 8.823], [8.731, 0.579, 11.247], [5.339, 9.218, 12.397], [7.612, 5.646, 7.691], [3.806, 5.412, 10.003], [9.173, 5.46, 5.622], [9.964, 10.395, 12.067], [2.057, 3.175, 7.61], [10.387, 9.056, 6.029], [0.831, 9.735, 9.962], [5.102, 0.3, 6.015], [6.757, 5.851, 11.539], [5.566, 8.991, 8.365], [1.345, 4.68, 9.915], [0.97, 9.933, 11.581], [8.38, 3.651, 11.177], [7.103, 7.134, 5.532], [5.558, 6.552, 12.341], [1.957, 2.213, 5.196], [9.656, 6.252, 11.634], [1.336, 4.87, 5.712], [5.789, 9.606, 9.838], [8.112, 6.735, 11.732], [2.994, 3.217, 11.484], [10.276, 6.759, 10.231], [2.917, 1.568, 9.505], [7.224, 0.267, 11.702], [4.645, 2.841, 19.515], [8.663, 0.054, 15.33], [8.19, 6.88, 21.159], [1.287, 7.187, 23.309], [8.508, 9.781, 20.386], [5.003, 4.212, 20.927], [8.287, 5.821, 24.785], [10.037, 4.522, 24.414], [4.79, 1.938, 23.312], [4.79, 5.818, 24.781], [9.987, 5.772, 20.613], [8.297, 1.643, 21.266], [1.31, 3.104, 19.367], [8.05, 8.123, 19.197], [6.535, 9.771, 24.411], [6.54, 4.525, 24.412], [9.932, 2.233, 19.362], [6.73, 0.418, 20.721], [6.536, 8.298, 23.02], [1.102, 4.493, 20.831], [1.286, 1.936, 23.314], [1.379, 6.961, 21.184], [1.286, 8.627, 24.834], [8.285, 0.569, 24.789], [4.739, 7.953, 19.117], [10.0, 0.607, 20.648], [10.035, 9.772, 24.412], [3.038, 3.048, 23.028], [10.038, 3.048, 23.026], [8.284, 8.628, 24.831], [4.791, 3.378, 24.839], [4.736, 6.842, 21.127], [1.115, 9.77, 20.877], [6.481, 6.783, 19.157], [3.092, 4.157, 19.329], [4.784, 0.569, 24.784], [10.037, 8.298, 23.022], [3.037, 8.299, 23.022], [0.514, 0.376, 16.209], [8.287, 7.186, 23.307], [3.017, 5.59, 20.727], [8.708, 6.726, 17.738], [4.786, 7.187, 23.308], [3.038, 4.522, 24.414], [1.274, 1.791, 21.152], [1.288, 5.817, 24.783], [6.168, 9.259, 19.783], [6.567, 5.521, 20.702], [8.513, 4.325, 17.236], [7.631, 8.26, 15.138], [1.448, 8.292, 19.523], [5.543, 4.85, 15.872], [8.288, 3.379, 24.839], [10.053, 7.561, 19.605], [10.034, 5.769, 22.827], [2.928, 1.682, 19.244], [8.287, 1.936, 23.314], [4.768, 1.378, 21.116], [1.287, 3.376, 24.842], [3.03, 0.52, 22.828], [6.511, 1.78, 19.253], [3.037, 5.771, 22.828], [10.033, 0.52, 22.829], [2.853, 0.417, 20.772], [4.787, 8.626, 24.835], [6.534, 0.52, 22.828], [8.094, 2.885, 18.523], [2.918, 6.875, 19.167], [1.284, 0.568, 24.786], [6.539, 5.77, 22.824], [6.54, 3.049, 23.025], [3.036, 9.774, 24.412], [8.358, 9.121, 16.056], [9.504, 5.48, 17.414], [9.05, 1.618, 17.176], [0.462, 9.574, 17.11], [9.962, 2.226, 14.844], [7.848, 9.329, 17.482], [0.059, 9.966, 18.532], [5.677, 3.724, 16.84], [9.628, 1.209, 15.863], [4.022, 6.762, 15.624], [9.916, 8.692, 16.321], [3.339, 9.342, 19.712], [1.789, 6.53, 14.579], [0.561, 4.525, 14.312], [2.894, 5.148, 16.822], [1.635, 3.021, 17.308], [4.187, 2.978, 16.995], [5.872, 4.152, 18.355], [2.554, 3.435, 15.026], [10.314, 5.575, 16.15], [6.68, 2.628, 16.656], [1.698, 8.737, 17.278], [2.765, 3.681, 16.509], [8.218, 4.445, 20.11], [4.718, 8.07, 17.22], [10.444, 5.065, 18.629]]}, "structure_after_r2SCAN": {"cell_angstrom": [10.5, 10.5, 30.0], "elements": "O O O O O O O O O O Si O O Si O Si O Si Si Si O O Si O Si Si O O O O O O O O O Si Si Si Si O O O O Si Si Si Si O O O O O O Si O Si Si Si O Si Si O O O Si O O O O O O O Hf O O Hf O O O Hf Hf O Hf O Hf Hf Hf Hf O Hf O O Hf O O O Hf Hf Hf O O O O O O O O O O O O Hf Hf O Hf Hf O O O Hf O O Hf O O O O O Hf O O O O O O Hf O O Hf O O O O Hf P P O P O O O P P La O O O La O O O O O O O O P O O O", "tags": "00000010100110011001011100111000000101111111001101010010101110101011111111121122221111221121212211222221111222121122121111112121212212212211222211111111111111111111111111", "positions_angstrom": [[5.554, 1.892, 6.134], [6.562, 4.452, 5.626], [10.26, 9.547, 7.572], [0.335, 1.472, 8.691], [4.855, 10.169, 7.499], [3.696, 0.195, 5.158], [9.568, 4.594, 11.644], [0.95, 10.071, 5.245], [1.385, 8.6, 12.328], [6.982, 8.707, 7.6], [5.445, 3.518, 6.429], [3.394, 7.625, 13.41], [4.666, 1.063, 11.347], [2.313, 3.588, 6.062], [0.058, 5.784, 7.837], [3.622, 6.97, 9.498], [2.208, 5.754, 12.176], [0.138, 5.9, 6.223], [1.889, 1.726, 8.294], [4.485, 7.822, 12.249], [4.656, 7.613, 8.404], [2.107, 7.022, 8.907], [1.703, 7.128, 13.059], [7.985, 3.767, 9.584], [2.177, 0.62, 5.618], [10.296, 10.442, 8.9], [7.045, 4.308, 11.971], [2.05, 0.668, 11.824], [8.769, 2.16, 11.508], [8.821, 9.131, 5.541], [3.919, 3.954, 5.971], [5.776, 3.847, 8.019], [0.394, 7.495, 5.873], [2.238, 0.575, 7.227], [6.264, 9.827, 5.358], [5.702, 10.296, 11.305], [7.304, 8.705, 5.986], [3.155, 1.633, 11.098], [0.827, 6.059, 9.208], [-0.041, 6.639, 12.875], [8.87, 0.138, 9.666], [6.368, 5.769, 9.935], [3.742, 7.899, 10.814], [2.606, 4.73, 10.973], [7.601, 5.665, 6.069], [6.919, 4.729, 8.823], [8.698, 0.564, 11.237], [5.245, 9.225, 12.427], [7.612, 5.646, 7.691], [3.784, 5.429, 10.057], [9.173, 5.46, 5.622], [9.953, 10.418, 12.053], [2.057, 3.175, 7.61], [10.387, 9.056, 6.029], [0.826, 9.731, 9.958], [5.102, 0.3, 6.015], [6.704, 5.852, 11.522], [5.566, 8.991, 8.365], [1.336, 4.692, 9.94], [0.959, 9.951, 11.573], [8.328, 3.643, 11.174], [7.103, 7.134, 5.532], [5.514, 6.557, 12.323], [1.957, 2.213, 5.196], [9.604, 6.239, 11.583], [1.336, 4.87, 5.712], [5.777, 9.58, 9.849], [8.064, 6.732, 11.714], [2.997, 3.229, 11.498], [10.26, 6.767, 10.21], [2.909, 1.58, 9.509], [7.214, 0.181, 11.714], [3.856, 3.336, 19.952], [7.867, 0.568, 15.759], [7.362, 7.368, 21.612], [0.453, 7.654, 23.758], [7.678, 10.292, 20.795], [4.226, 4.69, 21.358], [7.453, 6.288, 25.234], [9.203, 4.989, 24.863], [3.956, 2.405, 23.761], [3.956, 6.285, 25.23], [9.156, 6.267, 21.045], [7.474, 2.128, 21.717], [0.516, 3.619, 19.809], [7.221, 8.632, 19.603], [5.701, 10.238, 24.86], [5.706, 4.992, 24.861], [9.131, 2.755, 19.811], [5.906, 0.91, 21.158], [5.702, 8.765, 23.468], [0.284, 4.998, 21.271], [0.452, 2.403, 23.762], [0.549, 7.461, 21.635], [0.452, 9.094, 25.283], [7.451, 1.036, 25.238], [3.902, 8.458, 19.535], [9.17, 1.114, 21.082], [9.201, 10.239, 24.861], [2.204, 3.515, 23.477], [9.204, 3.515, 23.475], [7.45, 9.095, 25.28], [3.957, 3.845, 25.287], [3.918, 7.328, 21.576], [0.284, 10.281, 21.313], [5.65, 7.288, 19.596], [2.302, 4.671, 19.781], [3.95, 1.036, 25.233], [9.203, 8.765, 23.471], [2.203, 8.766, 23.471], [-0.281, 0.873, 16.652], [7.453, 7.653, 23.756], [2.19, 6.101, 21.17], [7.892, 7.214, 18.166], [3.952, 7.654, 23.756], [2.204, 4.989, 24.863], [0.451, 2.289, 21.599], [0.454, 6.284, 25.231], [5.341, 9.765, 20.197], [5.752, 6.035, 21.145], [7.807, 4.811, 17.634], [6.843, 8.76, 15.555], [0.618, 8.796, 19.979], [4.869, 5.266, 16.277], [7.454, 3.846, 25.288], [9.217, 8.065, 20.059], [9.2, 6.236, 23.275], [2.118, 2.197, 19.69], [7.453, 2.402, 23.763], [3.943, 1.872, 21.557], [0.453, 3.843, 25.29], [2.196, 0.987, 23.276], [5.718, 2.284, 19.706], [2.203, 6.238, 23.277], [9.199, 0.987, 23.278], [2.028, 0.924, 21.212], [3.953, 9.093, 25.284], [5.7, 0.987, 23.277], [7.305, 3.398, 18.948], [2.089, 7.379, 19.626], [0.45, 1.035, 25.235], [5.705, 6.237, 23.273], [5.706, 3.516, 23.474], [2.202, 10.24, 24.861], [7.553, 9.636, 16.476], [8.747, 6.008, 17.83], [8.274, 2.123, 17.614], [-0.364, 10.082, 17.565], [9.193, 2.733, 15.283], [7.02, 9.837, 17.895], [-0.804, 10.478, 18.973], [4.947, 4.176, 17.286], [8.843, 1.717, 16.298], [3.54, 7.234, 15.927], [9.1, 9.2, 16.762], [2.51, 9.848, 20.159], [1.524, 6.778, 14.652], [-0.065, 5.039, 14.803], [2.221, 5.668, 17.138], [0.889, 3.605, 17.75], [3.444, 3.479, 17.473], [5.147, 4.64, 18.783], [1.839, 3.82, 15.48], [9.581, 6.175, 16.578], [5.93, 3.065, 17.12], [0.87, 9.25, 17.75], [2.046, 4.188, 16.937], [7.42, 4.964, 20.53], [3.901, 8.545, 17.643], [9.672, 5.609, 19.058]]}, "run_times": ["melt and quench of 2 cells with the learned potential PET-MAD, 64 runs (170 atoms): 2,454 to 5,757 s each on 4 vCPUs (AMD EPYC, Intel Xeon).", "r²SCAN relaxation, 128 runs (170 atoms): 108 to 1,222 s each on 16 vCPUs (AMD EPYC, Intel Xeon).", "HSE06 single point, 4 runs (170 atoms): 408 to 921 s each on 16 vCPUs (AMD EPYC, Intel Xeon)."]}